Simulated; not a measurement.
{"formula": "C10H9BrO3", "space_group": "P2_1", "property": "effective masses", "method": {"name": "r²SCAN+rVV10 without spin–orbit coupling or phonons, as the bare bands' conductivity masses, averaged over each edge's carriers at 300 K", "program": "The DFT code and BoltzTraP2 26.3.1"}, "notes": ["A carrier's mass is the harmonic mean over directions.", "The distance to the next band is the least at one k-point, among the states within 0.1 eV of the edge.", "A density-of-states mass gives the effective density of states at 300 K, and can lie under the conductivity mass where a band isn't parabolic.", "Values are capped at 50 mₑ. A heavier mass is only rough, and the interpolation's noise can make it far too light.", "Coordinates of k are in the reciprocal axes of the conventional cell.", "The remaining notes are on the crystal's structure and ground state.", "In a crystal of molecules, the gap in r²SCAN+rVV10 was typically 35 to 45% narrower than by G₀W₀ in our tests."], "caution": "Some of these results are doubtful; see the notes after them.", "structure": {"cell": {"a": 6.218, "b": 5.206, "c": 14.832, "beta": 93.74}, "sites": [["C", "2a", 0.0008, 0.0128, 0.4006], ["C", "2a", 0.0097, 0.5951, 0.1003], ["C", "2a", 0.1721, 0.6419, 0.2894], ["C", "2a", 0.1755, 0.4069, 0.1405], ["C", "2a", 0.2652, 0.6967, 0.3753], ["C", "2a", 0.266, 0.4594, 0.2349], ["C", "2a", 0.309, 0.5, 0.063], ["C", "2a", 0.4497, 0.5667, 0.4085], ["C", "2a", 0.4511, 0.3326, 0.269], ["C", "2a", 0.4583, 0.885, 0.6449], ["H", "2a", 0.0338, 0.6426, 0.5448], ["H", "2a", 0.0303, 0.1228, 0.3398], ["H", "2a", 0.027, 0.739, 0.2636], ["H", "2a", 0.136, 0.3832, 0.6137], ["H", "2a", 0.1202, 0.2083, 0.1319], ["H", "2a", 0.3153, 0.7846, 0.6192], ["H", "2a", 0.3344, 0.3614, 0.0101], ["H", "2a", 0.4525, 0.61, 0.0834], ["H", "2a", 0.4798, 0.1089, 0.5244], ["O", "2a", 0.1667, 0.1681, 0.8842], ["O", "2a", 0.1297, 0.6752, 0.0326], ["O", "2a", 0.188, 0.8742, 0.4319], ["Br", "2a", 0.4121, 0.5847, 0.8019]], "relaxed_in": "r²SCAN+rVV10", "starting_structure": "a measured one from the Crystallography Open Database"}, "values": {"electron_mass_mₑ": 2.0, "electron_masses_by_direction_mₑ": {"normal to the bc plane": 1.5, "along b": 1.5, "along c": 6.3}, "electron_density_of_states_mass_mₑ": 1.8, "effective_density_of_conduction_states_at_300_K_per_cm3": 5.9e+19, "conduction_bottom_at": "zone-boundary point k = (0.5, 0, −0.5)", "distance_to_the_next_conduction_band_eV": 0.23, "hole_mass_mₑ": 8.0, "hole_masses_by_direction_mₑ": {"along b": 4.2, "along a": 7.3, "normal to the ab plane": "over 50"}, "hole_density_of_states_mass_mₑ": 8.6, "effective_density_of_valence_states_at_300_K_per_cm3": 6.4e+20, "valence_top_at": "zone-boundary point k = (0, 0.5, 0.5)", "distance_to_the_next_valence_band_eV": 0.0}, "ground_state": {"method": "r²SCAN+rVV10", "program": "dft", "energy_above_hull_meV_per_atom": 280, "magnetic_order": "none"}, "notes_on_the_results": {"notes": ["Holes, whose edge lies at the zone-boundary point k = (0, 0.5, 0.5): 4.23 mₑ along b, 7.27 along a and 1100 normal to the ab plane, with a harmonic mean of 8.00. Their density-of-states mass, with all bands and valleys, is 8.63 mₑ. Two bands meet at the edge, to within 5 meV."], "on_the_method": {"known_error": "We have no test on crystals of molecules or on bands as narrow as its holes', whose masses depend strongly on the functional, and whose real carriers often hop as small polarons."}}, "run_times": {"this_property": ["r²SCAN+rVV10 single point with band energies, 6 runs (46 atoms, 24 k-points): from 8 s (bands at 1 k-point) to 45 s (bands at 320 k-points) on 16 vCPUs, summing to 2.5 min.", "BoltzTraP2, band interpolation and Boltzmann transport (46 atoms, 4 bands, 265 irreducible k-points): 3 s on 4 vCPUs (Intel Xeon).", "Together these used 41 vCPU-minutes."]}}